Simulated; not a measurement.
{"formula": "RbGaSnF6", "space_group": "P3", "property": "electric field gradients and quadrupole couplings", "method": {"name": "r²SCAN", "program": "dft", "known_error": "In our tests on 74 crystals, 83 quadrupole couplings of various elements lay typically 10% from the measured ones, and within 25% four times in five, though small ones can be far off."}, "notes": ["The gradients are for atoms at rest. Vzz is the tensor's principal value of largest size. A coupling is the size of eQVzz/h, for the isotope's tabulated quadrupole moment Q (Stone, IAEA, INDC(NDS)-0833, 2021). A site's number counts its element's sites in the structure's order.", "Spin–orbit coupling is left out, which can move the gradients at and beside Sn. In our tests it moved some heavy elements' by next to nothing, and Bi's in Bi₂Se₃ by over half.", "The remaining notes are on the crystal's structure and ground state.", "The gap of a halide in r²SCAN is typically 25 to 35% too narrow, by our tests."], "caution": "Some of these results are doubtful; see the notes after them.", "values": {"sites": {"Rb": {"Vzz_1e21_V_per_m2": -1.11, "asymmetry": 0.0, "isotope": "87Rb", "quadrupole_coupling_size_MHz": 3.59, "highest_NQR_line_MHz": 1.8}, "Ga": {"Vzz_1e21_V_per_m2": 3.07, "asymmetry": 0.0, "Vzz_axis": "along c", "isotope": "69Ga", "quadrupole_coupling_size_MHz": 12.7, "highest_NQR_line_MHz": 6.35}, "Sn": {"Vzz_1e21_V_per_m2": -12.9, "asymmetry": 0.0}, "F1": {"Vzz_1e21_V_per_m2": 7.32, "asymmetry": 0.8}, "F2": {"Vzz_1e21_V_per_m2": 7.9, "asymmetry": 0.5}}}, "structure": {"cell": {"a": 5.667, "c": 5.285}, "sites": [["Rb", "1a", 0, 0, 0], ["Ga", "1b", "1/3", "2/3", 0.4012], ["Sn", "1c", "2/3", "1/3", 0.483], ["F", "3d", 0.0031, 0.4784, 0.1981], ["F", "3d", 0.1351, 0.7878, 0.5843]], "relaxed_in": "r²SCAN", "starting_structure": "a calculated one from the Alexandria database"}, "ground_state": {"method": "r²SCAN", "program": "dft", "energy_above_hull_meV_per_atom": 33, "magnetic_order": "none"}, "notes_on_the_results": {"notes": ["By Löwdin's projections, Ga's p orbital along the axis of Vzz holds 0.35 electrons, and the two across it 0.40 each on average. These counts move charge from anions to cations, so they compare only between sites with like neighbours, and to about 0.03 electron. In our tests an imbalance of under 0.2 electron followed the gradient poorly.", "Where the asymmetry is near 1, Vzz's sign and axis say little."]}, "run_times": {"this_property": ["r²SCAN single point with electric field gradients (9 atoms, 324 k-points): 26 s on 4 vCPUs (Intel Xeon).", "r²SCAN single point (9 atoms, 324 k-points): 35 s on 4 vCPUs (Intel Xeon).", "Together these used 4.1 vCPU-minutes."]}}